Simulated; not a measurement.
{"formula": "LaVGe3", "space_group": "P6_3/mmc", "property": "magnetic ground state among collinear orders", "method": {"name": "r²SCAN", "program": "dft", "known_error": "On metals of V to Ni other than oxides and halides in our tests, it told rightly whether a magnet has a net moment or is an antiferromagnet in 82 of 96, made strong magnets' net moments 14% too large on average, and gave moments to 13 of 22 that have no magnetic order."}, "notes": ["The moments are spins alone, and a site's is that within a sphere whose radius is about 0.4 of its atom's shortest bond.", "r²SCAN can give a metal moments that are too large, or that the real one lacks, and can choose the wrong order."], "caution": "Some of these results are doubtful; see the notes after them.", "structure": {"cell": {"a": 6.26, "c": 5.815}, "sites": [["La", "2c", "1/3", "2/3", 0.25], ["V", "2a", 0, 0, 0], ["Ge", "6h", 0.803, 0.606, 0.25]], "relaxed_in": "r²SCAN", "starting_structure": "a calculated one from the Materials Project"}, "values": {"magnetic_order": "antiferromagnetic", "kind_of_order_is_decided_in_this_method": true, "net_moment_μB_per_formula_unit": 0.0, "site_moments_μB": {"V": [1.59, -1.59]}, "list_of_orders": [{"order": "the ground state's order (spins opposed in all of the V–V pairs at 2.88 Å and none at 6.24 Å)", "energy_meV_per_magnetic_atom": -126}, {"order": "spins opposed in all of the V–V pairs at 2.88 Å and 2/3 at 6.24 Å", "energy_meV_per_magnetic_atom": -85}, {"order": "spins opposed in half of the V–V pairs at 2.88 Å and none at 6.24 Å (1.2 μB on V)", "energy_meV_per_magnetic_atom": -45}, {"order": "spins opposed in half of the V–V pairs at 2.88 Å and 2/3 at 6.24 Å (1.1 μB on V)", "energy_meV_per_magnetic_atom": -9.8}, {"order": "parallel spins (0.9 μB on V)", "energy_meV_per_magnetic_atom": 0}]}, "measured": ["Measurements find no magnetic order, by magnetic measurements, on a polycrystal (Bie and Mar, Journal of Materials Chemistry, 2009)."], "ground_state": {"method": "r²SCAN", "program": "dft", "energy_above_hull_meV_per_atom": 0}, "notes_on_the_results": {"notes": ["By their coarse meshes of k-points, the list's energies can be several meV off.", "Spins are opposed in all of the V–V pairs at 2.91 Å. The spins form alternating (001) layers, 2.9 Å apart.", "This is the lowest state found from nine collinear starts. The list's distances and energies, per V, are from rougher runs with fewer k-points, on one structure close to the final one. With the two compared states relaxed and with the full k-points, this state lies 140 meV per V below parallel spins."]}}